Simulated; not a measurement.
{"formula": "La2GeSi2", "space_group": "Cmcm", "property": "magnetic ground state among collinear orders", "method": {"name": "r²SCAN", "program": "dft", "known_error": "On metals with no moment on V to Ni or in an f shell in our tests, it told rightly whether a magnet has a net moment or is an antiferromagnet in 4 of 7, gave moments to 7 of 18 that have no magnetic order, and made weak magnets' moments several times too large. Its competing phases and elements may have used one too. Put on one zero, their energies agreed within 0.13 meV per atom in nine of ten, but about one magnetic run in fifty ended in another state."}, "notes": ["The moments are spins alone, and a site's is that within a sphere whose radius is about 0.4 of its atom's shortest bond.", "A label such as La2 counts that element's sites, in the structure's order."], "caution": "Some of these results are doubtful; see the notes after them.", "values": {"magnetic_order": "ferromagnetic", "kind_of_order_is_decided_in_this_method": false, "net_moment_μB_per_formula_unit": 0.41, "magnetisation_T": 0.04, "site_moments_μB": {"La2": 0.13}, "spin_polarisation_at_fermi_level_percent": -29, "list_of_orders": [{"order": "parallel spins", "energy_meV_per_magnetic_atom": 0}, {"order": "no moments", "energy_meV_per_magnetic_atom": 21}]}, "structure": {"cell": {"a": 4.283, "b": 25.062, "c": 4.451}, "sites": [["La", "4c", 0, 0.0698, 0.25], ["La", "4c", 0, 0.7019, 0.25], ["Ge", "4c", 0, 0.8308, 0.25], ["Si", "4c", 0, 0.3857, 0.25], ["Si", "4c", 0, 0.479, 0.25]], "relaxed_in": "r²SCAN", "starting_structure": "a calculated one, made by putting other elements into a structure from the Materials Project or the Crystallography Open Database and relaxing it with the learned potential PET-OMat"}, "ground_state": {"method": "r²SCAN", "program": "dft", "energy_above_hull_meV_per_atom": 16}, "notes_on_the_results": {"notes": ["By their coarse meshes of k-points, the list's energies can be several meV off.", "The polarisation is averaged over about 0.1 eV, and is negative since it favours the minority spin.", "The magnetic order is undecided, since a rougher run with opposed spins, which are slight within the atomic spheres, ended near or below parallel spins and wasn't followed up. The values are for the lowest of the other states. DFT often gives a metal weak moments that the real one lacks, so this one's may not be real.", "No state is clearly lower than this one, of those found from seven collinear starts. The list's distances and energies, per magnetic atom, are from rougher runs with fewer k-points, on the structure relaxed from parallel spins. With the two compared states relaxed and with the full k-points, the best other state lies 4.0 meV per magnetic atom higher. One rougher run, whose opposed spins are slight within the atomic spheres, ended 0.7 meV per magnetic atom below parallel spins, and isn't counted among the other states. So parallel spins may lead by less or not at all. The atoms that count as magnetic here are half of the La."]}}